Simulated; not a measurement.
{"formula": "Ba2YO4", "space_group": "I4/mmm", "property": "Bader charges", "method": {"name": "r²SCAN, with Bader's analysis of the density", "program": "our DFT code", "known_error": "In our tests on over 100 crystals, our DFT code's and VASP's mean charges of an element differed by 0.01 e in the median, and by about 0.3 e at most, in perchlorates, where our DFT code's match a calculation with all the electrons."}, "notes": ["Sites are numbered by element in the order of the structure's list, and are given only where an element's atoms differ by 0.05 e or more.", "A Bader charge is not an oxidation state: in a salt it's usually smaller, and in an alloy it also counts how the atoms share the space.", "Our own script averages the atoms' charges, and gives any maximum of the density on a bond between two like atoms of a non-metal or metalloid to those atoms.", "Electrons between the atoms, as in an electride, count as an atom's unless the density has a maximum there.", "The remaining notes are on the crystal's structure and ground state.", "Without a U, r²SCAN can turn an insulating oxide or halide with moments into a metal.", "r²SCAN can give a metal moments that are too large, or that the real one lacks, and can choose the wrong order."], "values": {"mean_charges_e": {"Ba": 1.55, "Y": 2.15, "O": -1.32}, "charges_of_unlike_sites_e": {"O1": -1.37, "O2": -1.26}, "mean_basin_volumes_Å3": {"Ba": 25.3, "Y": 11.6, "O": 16.6}}, "structure": {"cell": {"a": 4.39, "c": 13.344}, "sites": [["Ba", "4e", 0, 0, 0.3578], ["Y", "2a", 0, 0, 0], ["O", "4c", 0, 0.5, 0], ["O", "4e", 0, 0, 0.1688]], "relaxed_in": "r²SCAN", "starting_structure": "a calculated one from the Alexandria database"}, "ground_state": {"method": "r²SCAN", "program": "our DFT code", "energy_above_hull_meV_per_atom": 117, "magnetic_order": "ferromagnetic"}, "run_times": {"this_property": ["Our DFT code, r²SCAN single point with Bader charges (7 atoms, 800 k-points, spin-polarised): 49 s on 4 vCPUs (AMD EPYC)."]}}